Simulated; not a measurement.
{"formula": "Pd2PtAl2", "space_group": "Cmc2_1", "property": "orbital make-up of the electronic states", "method": {"name": "r²SCAN, with Löwdin's projections of the states", "program": "our DFT code", "known_error": "In our tests on 61 crystals, our DFT code and VASP agreed within 0.05 eV on a centre and 1 point on a share nine times in ten, but another choice of orbitals often changes a share by 10 to 60% of itself, and typically moves a centre by 0.1 eV, or by 0.3 for an early metal's d and 0.7 for a metal's p."}, "notes": ["Our DFT code projects the states on free atoms' orbitals, made orthogonal by Löwdin's method, and our own script averages over energy, so counts and shares are approximate.", "A shell's centre is the mean energy of the middle 80% of its filled states, over all its element's atoms, and its marks are the means around their 10% and 90% points. Its count includes its share of the bonds, so a formally empty shell has one too.", "Energies are from the Fermi level, and states are counted down to −12 eV, or −17 for Al 3p. A shell may have gaps between its marks, so its centre is a mean and needn't be a level. Weight in a distant band can pull a mark far out, and the centre too.", "Densities of states are of both spins, and are converged to about 5%, except beside narrow peaks and in dips. Those at the Fermi level are averaged over about 0.1 eV, so beside a steep edge they take in its tail.", "The rest of the states lies in shells that aren't named, such as most elements' outer s, or in no orbital, as between the atoms. Most metals' empty p shells aren't projected on, so their neighbours' counts and shares take in part of that weight.", "These states are calculated without spin–orbit coupling, which would split Pt 5d."], "values": {"filled_shells": {"Pd 4d": {"electrons_per_atom": 9.3, "centre_eV": -3.63, "lower_mark_eV": -5.7, "upper_mark_eV": -1.7}, "Pt 5d": {"electrons_per_atom": 9.1, "centre_eV": -3.82, "lower_mark_eV": -5.9, "upper_mark_eV": -1.8}, "Al 3p": {"electrons_per_atom": 2.1, "centre_eV": -4.24, "lower_mark_eV": -7.6, "upper_mark_eV": -0.8}}, "states_at_the_fermi_level_per_eV_per_atom": 0.3, "mean_states_per_eV_per_atom_in_ranges_from_the_fermi_level": {"−1.5 to 0 eV": 0.38, "−0.3 to 0 eV": 0.32, "0 to 0.3 eV": 0.32, "0 to 1.5 eV": 0.3}, "shares_at_the_fermi_level_percent": {"Al 3p": 37, "Pd 4d": 28, "Pt 5d": 14, "the rest": 21}, "states_at_the_fermi_level_per_eV_per_atom_of_its_element": {"Pd 4d": 0.2, "Pt 5d": 0.21, "Al 3p": 0.28}}, "structure": {"cell": {"a": 4.114, "b": 13.518, "c": 5.287}, "sites": [["Pd", "4a", 0, 0.023, 0], ["Pd", "4a", 0, 0.1781, 0.3858], ["Pt", "4a", 0, 0.3798, 0.2164], ["Al", "4a", 0, 0.2074, 0.9046], ["Al", "4a", 0, 0.4276, 0.7424]], "relaxed_in": "r²SCAN", "starting_structure": "a calculated one from the Alexandria database"}, "ground_state": {"method": "r²SCAN", "program": "our DFT code", "energy_above_hull_meV_per_atom": 74, "magnetic_order": "none"}, "notes_on_the_results": {"notes": ["Within 1.5 eV of the Fermi level the density of states, per eV and atom and averaged over about 0.1 eV, is highest (1.02) at the lower end of that range. Within 1.5 eV of the Fermi level it is lowest (0.24) at +1.10 eV."]}, "run_times": {"this_property": ["Our DFT code, r²SCAN single point with density of states (10 atoms, 567 k-points, 3,757-point k-mesh for the density of states): 76 s on 16 vCPUs (AMD EPYC)."]}}